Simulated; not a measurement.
{"formula": "PbO", "space_group": "Pbcm", "property": "point defect", "of": {"defect": "Pm on Pb's site"}, "method": {"name": "r²SCAN+rVV10 supercell at one k-point, searched from several starting structures in PBEsol, relaxed in VASP, given its energies by single points in our DFT code, corrected for its size, and set against HSE06's band edges, with the 4f electrons of Pm held in the core, as many as Pm³⁺ has", "program": "VASP 6.6.1 for the supercells' structures, with our DFT code for their energies, our DFT code for the band edges and the permittivity, and pydefect 0.10.1 for the correction", "known_error": "This sort of defect wasn't checked systematically, but donors' levels deeper than 0.1 eV were 0.4 eV from measured ones on average, and anion vacancies' 0.6 eV; any level at which the 4f shell of Pm gains or loses an electron is missing, and so is any charge that needs one; formation energies were 0.5 eV off for Schottky and Frenkel pairs, nearly all in halides, and a like calculation of neutral oxygen vacancies was 0.8 eV off. All those tests but the oxygen vacancies' had VASP's energies for the supercells, and not our DFT code's. The cells weren't relaxed again in our DFT code, which would usually change the energies only slightly."}, "notes": ["The 4f electrons of Pm are held in the core, so any band edge, level or trapping that they would bring is left out.", "Only the nearest neighbours are listed, so longer bonds may be left out. In such a compound of Pb, HSE06's gap may be too wide as well as too narrow, and the levels' depths err with it. The edges' error also passes into the formation energies of charged states, and of those with a shallow or localised carrier.", "The remaining notes are on the crystal's structure and ground state.", "The gap in r²SCAN+rVV10 is typically 20 to 30% too narrow, by our tests.", "With spin–orbit coupling a gap in r²SCAN+rVV10 is usually too narrow, so it needn't be nearer the real one than the gap without."], "structure": {"cell": {"a": 5.93, "b": 5.509, "c": 4.706}, "sites": [["Pb", "4d", 0.2298, 0.0109, 0.25], ["O", "4d", 0.1329, 0.407, 0.25]], "relaxed_in": "r²SCAN+rVV10", "starting_structure": "a measured one from the Crystallography Open Database"}, "values": {"host_band_gap_eV": 2.96, "stable_charges": [1, 0], "transition_levels": [{"charges": "+1/0", "above_valence_band_eV": 2.95, "below_conduction_band_eV": 0.01, "kind": "shallow donor"}], "formation_energy_with_fermi_level_at_valence_band_top_eV": {"+1": -0.54, "0": 2.41, "-1": 5.47}, "formation_energy_with_fermi_level_in_mid_gap_eV": 0.94, "growth_for_these_energies": {"favours_the_defect": "most", "chemical_potentials_from_elements_at_0_K_eV": {"Pm": -5.52, "Pb": 0.0}, "in_equilibrium_with": ["elemental Pb", "solid Pm₂O₃ from the Materials Project"]}}, "ground_state": {"method": "r²SCAN+rVV10", "program": "our DFT code", "energy_above_hull_meV_per_atom": 0, "magnetic_order": "none"}, "notes_on_the_results": {"notes": ["Charges from +1 to −1 were calculated, in a supercell of 64 atoms whose images lie 11.1 Å apart. There, at one mean-value k-point, away from Γ, VASP relaxed nine defect structures with PBEsol, and then, with r²SCAN+rVV10, the best at each charge that the defect held. A relaxation stops, often at its first step in the second functional, once it is predicted to gain under 4 meV more in the first or 8 meV in the second, and that gain is counted. One that runs out of steps may have up to 50 meV left. The size correction (after Kumagai and Oba) uses a static permittivity of 9 to over 200 by axis.", "Aligned by the mean electrostatic potential, HSE06's valence-band top lies 0.39 eV below r²SCAN+rVV10's, and its conduction-band bottom 0.15 eV above r²SCAN+rVV10's, whose gap is 2.42 eV with the supercell's settings. These values leave out spin–orbit coupling, which narrows the ground state's gap by 0.12 eV. Unless it is said below, a deep level stays put while those edges move, so its depth changes by that edge's shift.", "The formation energies and levels are from single points in our DFT code with r²SCAN+rVV10, at the same k-point, on the structures that VASP relaxed: the perfect cell's and the defect's at charges of +1, 0 and −1. The elements' energies are our DFT code's too, as the chemical potentials are. The structures, the spins, the orbitals that decide which states count and the band masses are VASP's. So are r²SCAN's own gap and band edges above. Our DFT code holds the 4f electrons of Pm in the core too, with an f projector that was set by agreement with VASP.", "The level (+1/0) is shallow: no deeper state of its electron was found by a search that began in PBEsol, and a hydrogen-like model with a calculated band mass of 0.35 free-electron masses binds it by under 0.01 eV. No negative state was found to be stable in the gap (though the crossing (+1/−1) lies only 0.05 eV inside the conduction band).", "At a charge of +1, it has 4 O at 2.17 to 2.36 Å, where Pb had 4 O at 2.23 to 2.46 Å, and lies 0.3 Å off the site.", "At a charge of −1 it or the atoms near it can rearrange, but the best such structure that was found misses being stable by 0.10 eV where it comes nearest: it has 4 O at 2.21 to 2.36 Å, where Pb had 4 O at 2.23 to 2.46 Å, and lies 0.3 Å off the site.", "O₂ is taken as no richer than at 1000 K and 1 bar, and all else is at 0 K. With the Fermi level less than 0.54 eV above the valence-band top its energy is below zero, so it would form until it had pushed the Fermi level back."]}, "run_times": {"this_property": ["Our DFT code, r²SCAN single point, 2 runs (8 atoms): 4 s (240 k-points) and 5 s (72 k-points) on 4 vCPUs (AMD EPYC 9R45).", "Our DFT code, r²SCAN single point with band energies, 5 runs (8 atoms): from 4 s (72 k-points, bands at 15 k-points) to 12 s (72 k-points, bands at 49 k-points) on 4 vCPUs, summing to 36 s.", "Our DFT code, HSE06 single point with band energies (8 atoms, 64 k-points, bands at 5 k-points): 53 s on 16 vCPUs (AMD EPYC).", "Our DFT code, r²SCAN DFPT Γ-point phonons, permittivity and Born charges with their ground state (8 atoms, 96 k-points, further k-points of its own for the field's response): 20 s on 16 vCPUs (AMD EPYC).", "Our DFT code, r²SCAN DFPT Γ-point phonons with their ground state (8 atoms, 384 k-points): 33 s on 16 vCPUs (AMD EPYC).", "pydefect, finite-size charge corrections, 11 runs: 3 to 4 s each on 4 vCPUs (AMD EPYC), summing to 37 s.", "Our DFT code, r²SCAN+rVV10 single point, 3 runs (64 atoms, 1 k-point): from 37 s (charged cell) to 97 s (spin-polarised) on 16 vCPUs (Intel Xeon), summing to 3.0 min.", "Our DFT code, r²SCAN+rVV10 single point (64 atoms, 1 k-point): 34 s on 4 vCPUs (Intel Xeon).", "Our DFT code, r²SCAN+rVV10 single point with band energies (8 atoms, 108 k-points, bands at 4 k-points): 7 s on 4 vCPUs (Intel Xeon).", "Its runs, timed or not, include those on the perfect crystal, and any on an element, but not those behind its hull of competing phases."]}}